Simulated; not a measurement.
{"formula": "Ca2Sb2O7", "space_group": "Fd-3m", "property": "lattice thermal conductivity", "of": {"temperature_K": 600}, "method": {"name": "the phonons' Boltzmann equation with three-phonon, four-phonon and isotope scattering, and wave-like tunnelling between branches, on forces from r²SCAN", "program": "The DFT code, phono3py 4.13 and FourPhonon 1.3, with our own scripts for the force constants", "known_error": "In our test of r²SCAN near 300 K on 44 crystals that are bonded in three dimensions, it lay typically 13% above single crystals' measured values and 50% above polycrystals', and one in ten was off by a factor of 2."}, "notes": ["The crystal is taken as perfectly ordered, and any mixing of its elements on one kind of site, as in a solid solution, would usually lower the conductivity, and greatly if their masses differ widely.", "The conductivity is a mean over directions, for the perfect lattice as it is at 0 K, whether or not that survives to this temperature.", "The force constants were fitted to the forces in 32 randomly displaced supercells, with Born charges found by perturbation theory with r²SCAN.", "The strongest bonds set the cubic forces' share, which says little of a loosely held atom.", "The carriers' medians are weighted by the heat that each mode carries, and that of the free path needn't be the product of the other two. These medians follow whichever modes still carry the heat, so more scattering can raise them.", "Branches are counted from the lowest at each wavevector.", "The phonons' mesh has 343 wavevectors, and a listed mode's share of the heat is that of all its equivalent wavevectors together. The modes nearest Γ also stand for the longer waves that the mesh misses, so their shares, and those of the lowest frequencies, depend on the mesh.", "Tunnelling between branches is in the conductivity, and is left out of the shares of the heat and of the medians.", "The grains' walls are taken to scatter every phonon.", "An element's sites are numbered in the order in which the structure lists them.", "Wavevectors q are in the reciprocal axes of the conventional cell.", "The values leave out spin–orbit coupling."], "caution": "The crystal's structure or ground state is in some doubt; see the notes after the results.", "values": {"conductivity_W_per_m_K": 5.4, "isotopically_pure_conductivity_W_per_m_K": 5.5, "conductivity_in_100_nm_grains_W_per_m_K": 4.0, "frequency_below_which_heat_is_carried_in_100_nm_grains_cm-1": {"50%": 98, "90%": 307}, "percent_of_heat_by_the_lowest_three_branches_in_100_nm_grains": 68, "lattice_thermal_diffusivity_mm2_per_s": 1.8, "isochoric_heat_capacity_MJ_per_m3_K": 3.04, "heat_carriers": {"median_free_path_nm": 29, "median_speed_km_per_s": 3.9, "median_lifetime_ps": 5.5, "percent_of_heat_capacity_that_carries_half_the_heat": 0.65}, "frequency_below_which_heat_is_carried_cm-1": {"50%": 82, "90%": 254}, "percent_of_heat_by_frequency_cm-1": {"0 to 50": 20, "50 to 100": 42, "100 to 150": 17, "150 to 200": 8, "200 to 250": 2, "250 to 300": 3, "300 to 350": 3, "over 350": 4}, "percent_of_heat_by_branch": {"1": 27, "2": 25, "3": 24, "4": 1, "5": 0, "6": 1, "7 to 66": 21}, "modes_that_carry_the_most_heat": [{"branch": 1, "at": "q = (1/7, 1/7, 1/7)", "equivalent_wavevectors": 8, "frequency_cm-1": 34, "speed_km_per_s": 4.1, "lifetime_ps": 35, "percent_of_heat": 7.8}, {"branch": 2, "at": "q = (1/7, 1/7, 1/7)", "equivalent_wavevectors": 8, "frequency_cm-1": 34, "speed_km_per_s": 4.1, "lifetime_ps": 35, "percent_of_heat": 7.8}, {"branch": 3, "at": "q = (2/7, 0, 0)", "equivalent_wavevectors": 6, "frequency_cm-1": 68, "speed_km_per_s": 7.2, "lifetime_ps": 14, "percent_of_heat": 6.5}, {"branch": 1, "at": "q = (2/7, 2/7, 0)", "equivalent_wavevectors": 12, "frequency_cm-1": 54, "speed_km_per_s": 3.9, "lifetime_ps": 24, "percent_of_heat": 5.5}, {"branch": 3, "at": "q = (1/7, 1/7, 1/7)", "equivalent_wavevectors": 8, "frequency_cm-1": 62, "speed_km_per_s": 7.6, "lifetime_ps": 7.2, "percent_of_heat": 5.4}, {"branch": 3, "at": "q = (3/7, 1/7, 1/7)", "equivalent_wavevectors": 24, "frequency_cm-1": 110, "speed_km_per_s": 6.0, "lifetime_ps": 5.2, "percent_of_heat": 5.2}, {"branch": 3, "at": "q = (2/7, 2/7, 0)", "equivalent_wavevectors": 12, "frequency_cm-1": 96, "speed_km_per_s": 6.4, "lifetime_ps": 5.6, "percent_of_heat": 3.5}, {"branch": 2, "at": "q = (3/7, 1/7, 1/7)", "equivalent_wavevectors": 24, "frequency_cm-1": 66, "speed_km_per_s": 4.2, "lifetime_ps": 7.2, "percent_of_heat": 3.5}], "heat_capacity_weighted_anharmonic_linewidth_percent_of_frequency": 2.7, "cubic_forces_at_classical_thermal_displacements_percent_of_harmonic": 19, "four_phonon_percent_of_heat_carrying_phonons_scattering": 9, "tunnelling_percent_of_conductivity": 11}, "structure": {"origin_choice": 2, "cell": {"a": 10.344}, "sites": [["Ca", "16c", 0, 0, 0], ["Sb", "16d", 0.5, 0.5, 0.5], ["O", "8a", 0.125, 0.125, 0.125], ["O", "48f", 0.4271, 0.125, 0.125]], "relaxed_in": "r²SCAN", "starting_structure": "a calculated one from the Materials Project"}, "ground_state": {"method": "r²SCAN", "program": "dft", "energy_above_hull_meV_per_atom": 27, "magnetic_order": "none"}, "notes_on_the_results": {"notes": ["The conductivity would be 11% higher without four-phonon scattering, and unchanged in the relaxation-time approximation.", "Our own correction for the longest sound waves, which phono3py's mesh samples poorly, gives 14% of the conductivity.", "Tunnelling isn't calculated again for the mean values without four-phonon scattering, with one isotope of each element and in grains, but is held at 0.62 W/(m K).", "By the fitted force constants, the lowest optical mode at Γ is 140 cm⁻¹, with 56% of its kinetic energy on Ca, 28% on Sb and 15% on O (13% on O1); and the lowest mode of the waves that double the cell, at L, is 92 cm⁻¹, moving the atoms mostly across the wavevector, with 73% of its kinetic energy on Sb and 19% on O (19% on O2).", "A separate calculation of its harmonic spectrum, by frozen waves, found no imaginary mode at its own wavevectors.", "The remaining notes are on the crystal's structure and ground state.", "The crystal lies 27 meV per atom above another structure of this formula, one from the Materials Project in space group Imma.", "At its size, the gap in r²SCAN is typically 20 to 40% too narrow, by our tests, and can be under half the real one."]}, "run_times": {"this_property": ["Drawing of randomly displaced supercells: 2 s on 4 vCPUs (Intel Xeon).", "r²SCAN single point, 36 runs: from 14 s (66 atoms, 9 k-points) to 53 s (110 atoms, 9 k-points) on 16 vCPUs, summing to 19 min.", "r²SCAN DFPT permittivity and Born charges with their ground state (22 atoms, 5×5×5 k-mesh, 7×7×7 k-mesh for the density and further k-points of its own for the field's response): 90 s on 16 vCPUs (AMD EPYC).", "phono3py and FourPhonon, phonon Boltzmann transport with three-phonon scattering and randomly sampled four-phonon processes, after a fit of force constants to given forces (22 atoms, 343 three-phonon q-points): 65 s on 16 vCPUs (Intel Xeon).", "Together these used 5.8 vCPU-hours."]}}